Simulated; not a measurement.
{"formula": "TbNiIn", "space_group": "P-62m", "property": "electric field gradients and quadrupole couplings", "method": {"name": "r²SCAN", "program": "our DFT code", "known_error": "In our tests on 74 crystals, 83 quadrupole couplings of various elements lay typically 10% from the measured ones, and within 25% four times in five, though small ones can be far off."}, "notes": ["The gradients are for atoms at rest. Vzz is the tensor's principal value of largest size. A coupling is the size of eQVzz/h, for the isotope's tabulated quadrupole moment Q (Stone, IAEA, INDC(NDS)-0833, 2021). A site's number counts its element's sites in the structure's order.", "Spin–orbit coupling is left out, which can move the gradients at and beside In. In our tests it moved some heavy elements' by next to nothing, and Bi's in Bi₂Se₃ by over half.", "In our tests on five metals of lanthanides with 4f in the core, each relaxed in both codes, our DFT code's and VASP's gradients at atoms other than the lanthanide and Pt differed by up to a quarter, and small ones and their asymmetries by more.", "Any hyperfine field from the 4f moments of Tb is left out.", "The remaining notes are on the crystal's structure and ground state.", "Tb is calculated as trivalent, with its 4f electrons held in the core, so their moment and levels are left out. Its PAW file is pslibrary's, regenerated with an added f projector that was set by agreement with VASP."], "caution": "Some of these results are doubtful; see the notes after them.", "structure": {"cell": {"a": 7.425, "c": 3.77}, "sites": [["Tb", "3f", 0.4119, 0, 0], ["Ni", "1a", 0, 0, 0], ["Ni", "2d", "1/3", "2/3", 0.5], ["In", "3g", 0.7472, 0, 0.5]], "relaxed_in": "r²SCAN", "starting_structure": "a calculated one from the Materials Project"}, "values": {"sites": {"Tb": {"Vzz_1e21_V_per_m2": null}, "Ni1": {"Vzz_1e21_V_per_m2": 3.23, "asymmetry": 0.0, "isotope": "61Ni", "quadrupole_coupling_size_MHz": 12.7, "highest_NQR_line_MHz": 6.33}, "Ni2": {"Vzz_1e21_V_per_m2": 7.03, "asymmetry": 0.0, "isotope": "61Ni", "quadrupole_coupling_size_MHz": 27.5, "highest_NQR_line_MHz": 13.8}, "In": {"Vzz_1e21_V_per_m2": -3.64, "asymmetry": 0.3, "Vzz_axis": "at right angles to c", "isotope": "115In", "quadrupole_coupling_size_MHz": 67.9, "highest_NQR_line_MHz": 11.2}}}, "ground_state": {"method": "r²SCAN", "program": "our DFT code", "energy_above_hull_meV_per_atom": 5, "magnetic_order_without_4f_moments": "none"}, "notes_on_the_results": {"notes": ["In 10²¹ V/m², Vzz comes out as −3.06 (asymmetry 0.66) at Tb. That isn't given as a value, since the 4f electrons are frozen as a round shell, which leaves out their own gradient.", "By Löwdin's projections, In's p orbital along the axis of Vzz holds 0.88 electrons, and the two across it 0.79 each on average. These counts move charge from anions to cations, so they compare only between sites with like neighbours, and to about 0.03 electron. In our tests an imbalance of under 0.2 electron followed the gradient poorly.", "The gradient at Ni1 and Ni2 is less sure than the known error says. In our repeats of gradients over 0.3 × 10²¹ V/m² that passed our other checks, our DFT code's and VASP's sizes differed by over a quarter at 17 of 48 sites of Ni and 12 of 44 of Ir, against 4% of all others.", "At Ni1 and Ni2, a coarser mesh of k-points may change the gradient by up to a quarter, or by 0.04 × 10²¹ V/m² where it is small.", "The remaining notes are on the crystal's structure and ground state.", "Learned potentials relaxed some other structures of this formula and put them higher, and DFT didn't calculate them, so one may still be lower."]}, "run_times": {"this_property": ["Our DFT code, r²SCAN single point with electric field gradients (9 atoms, 2,662 k-points): 28 s on 16 vCPUs (AMD EPYC).", "Our DFT code, r²SCAN single point with electric field gradients (9 atoms, 1,377 k-points): 55 s on 4 vCPUs (AMD EPYC).", "Our DFT code, r²SCAN single point (9 atoms, 637 k-points): 43 s on 4 vCPUs (AMD EPYC).", "Together these used 14 vCPU-minutes."]}}